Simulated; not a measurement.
{"formula": "CaPdP2O7", "space_group": "Imma", "property": "self-trapping of a carrier as a small polaron", "of": {"carrier": "hole"}, "method": {"name": "r²SCAN supercell at one k-point, searched from several distortions in PBEsol, with the carrier's self-interaction avoided by taking its energy from an orbital of the distorted, neutral cell and its forces from a run with a twentieth of it", "program": "VASP 6.6.1, with our DFT code for the permittivities", "known_error": "In 34 cases in oxides and halides, of which only three were free holes, it agreed with measurement on whether a carrier traps itself."}, "notes": ["A starting distortion around a single atom was calculated for Pd and O, and for no other element. Much of the valence-band top lies on Pd.", "Only a few of the crystal's bonds and sites were distorted, so a trap elsewhere isn't ruled out."], "caution": "The crystal's structure or ground state is in some doubt; see the notes after the results.", "structure": {"cell": {"a": 5.873, "b": 12.963, "c": 7.26}, "sites": [["Ca", "4a", 0, 0, 0], ["Pd", "4c", 0.25, 0.25, 0.25], ["P", "8h", 0, 0.1398, 0.5616], ["O", "4e", 0, 0.25, 0.6632], ["O", "8h", 0, 0.0574, 0.7031], ["O", "16j", 0.2192, 0.1374, 0.4434]], "relaxed_in": "r²SCAN", "starting_structure": "a calculated one from the Materials Cloud three-dimensional crystals database, as copied in the data set Massive Atomic Diversity"}, "values": {"trapping_energy_eV": 0.0}, "ground_state": {"method": "r²SCAN", "program": "our DFT code", "energy_above_hull_meV_per_atom": 0, "magnetic_order": "none"}, "notes_on_the_results": {"notes": ["The supercell has 110 atoms, and its images lie 11.5 Å apart. In that cell, at one mean-value k-point, away from Γ, VASP relaxed seven starting distortions with PBEsol, in which none bound the hole, and then the likeliest of them with r²SCAN. In r²SCAN, at that k-point, the undistorted cell's highest filled orbital is 90% on Pd and 10% on O, counting only what lies within spheres about the atoms.", "No self-trapped hole was found. From the likeliest starting structure it spread too far to count as localised in both functionals, even when the forces that it exerts on the atoms were artificially increased. So the trapping energy is given as 0. A large polaron, wider than the cell, isn't ruled out.", "The remaining notes are on the crystal's structure and ground state.", "In our tests on compounds of Rh, Ir, Pd, Pt or Au with oxygen or a halogen, so narrow a gap in r²SCAN was typically 45 to 65% narrower than HSE06's, which may itself be too wide."]}, "run_times": {"this_property": ["Our DFT code, r²SCAN single point (22 atoms, 32 k-points): 9 s on 4 vCPUs (AMD EPYC).", "Our DFT code, r²SCAN DFPT Γ-point phonons, permittivity and Born charges with their ground state (22 atoms, 135 k-points, further k-points of its own for the field's response): 3.1 min on 16 vCPUs (AMD EPYC)."]}}